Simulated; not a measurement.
{"material": "Two layers of ZrSe₂, antiparallel, under a vertical pressure of 8 GPa", "series": ["Two layers of ZrSe₂, antiparallel: the vertical pressure changes"], "method": "Plane-wave PAW DFT in VASP, with static nuclei and a dipole correction, for a free-standing stack. It's relaxed in r²SCAN+rVV10 at 380 eV and 12×12 k-points, and again in each of rev-vdW-DF2, optB86b-vdW and LDA, on that method's own lattice. The lattice is the lone layer's. HSE06-D3(BJ) gives single points on the r²SCAN+rVV10 structures, at 350 eV and 9×9 k-points. Levels are generalised Kohn–Sham ones, on the mesh and the lines of symmetry, or for HSE06 on its mesh and at the main method's edges and valleys. Spin–orbit coupling is left out unless it's named, and starts with spin were tried in r²SCAN+rVV10. Each layer's type of structure is assumed, and it may never have been made in that form. The whole upper layer is shifted along the cell's long diagonal, and at each shift only its mean place in the plane is held. Each stacking keeps its symmetry, which in the hollows is threefold. Barriers and stresses are read from a Fourier series through those energies and slopes. The pressure is a constant force on the outermost atoms, whose work the energies include. Real bilayers switch by moving their walls, so the barrier gives no coercive field. The FFT grids are set by hand, so that compared runs share them, and VASP warns wherever one is under its accurate size.", "definitions": "In the eclipsed stacking the facing anions lie over each other, and the hollow ones are a third and two thirds of the cell's long diagonal from it. A stacking's letters are its planes' sites from the bottom, with capitals for the anions and a space between layers. Two layers are parallel if the sites run the same way from the first plane of each to its second. The binding energy is against the layers alone on the same lattice, per area of one interface, and a spacing is between the facing planes of atoms. The potential's step is the electrostatic potential in the vacuum above less that below, and so is positive where the dipole points up. An electron's vacuum level is that much higher below than above. The polarisation is the dipole per area, which is ε₀ times the step. The moved electrons are those that cross the middle of a gap as the layers are put together.", "known_errors": ["Against measurements, r²SCAN+rVV10's mean absolute error, as a share of their mean, is 16% for the steps of BN's and four dichalcogenides' parallel stacks of 2 to 6 layers (chiefly Wang et al., arXiv:2108.07659, and Cao et al., arXiv:2407.20303; 14 values, mostly too low; 18% in changes between like cases, with 13 of 16 the right way; mark met); 2.8% for a BN bilayer's steps up to 1.7 GPa (arXiv:2609.30491; 5 values, mostly too high; 13% in changes between like cases, with 10 of 10 the right way; mark met); 6% for the splittings at K between the layers of WSe₂ (2 values; 36% in changes between like cases, with 1 of 1 the right way; mark met); 7% for bilayers' shear modes (10 values, mostly too low; 29% in changes between like cases, with 4 of 4 the right way; mark met); 6% for their breathing modes (7 values, mostly too low; 48% in changes between like cases, with 5 of 5 the right way; mark met); 51% for a shear wall's width in WS₂ (Weston et al., arXiv:1911.12664, who don't define it; 1 value, too high; mark missed); 0.3% for hexagonal layers' lattice constants, against their bulk crystals' (11 values, mostly too high; 2.2% in changes between like cases, with 53 of 53 the right way; mark met); 1.6% for the distances between layers' middles, against their bulk crystals' (13 values, mostly too high; 3.4% in changes between like cases, with 67 of 67 the right way; mark met). The marks are our own, and were set beforehand.", "Barriers and binding energies weren't checked against measurements. In an early sample of these bilayers, the bridge's energy differs from the RPA's by 6% (40 cases, and 30% at worst) in r²SCAN+rVV10, and by 77% (40 cases, mostly above, and 124% at worst) in HSE06-D3(BJ). Neither the RPA nor HSE06-D3(BJ) has its own spacings, on which that energy depends steeply.", "The LDA has no long-range dispersion. Its binding energies in an early sample of bilayers differ from r²SCAN+rVV10's by 34% (144 cases, mostly below, and 50% at worst).", "In an early sample, Quantum ESPRESSO differs from VASP by 7% (47 cases, mostly below, and at worst −9.9 against +1.9 mV) in the step, and 11% (56 cases, mostly below, and 18% at worst) in the bridge's energy. Each such percentage is the sum of the differences' sizes over the sum of the values'. A later case can differ by more than the sample's worst.", "A Janus layer's own step differs between the codes through Quantum ESPRESSO's potentials, which were made for PBE. In one MoSSe layer its step is 11% under VASP's with PseudoDojo's and 5% over with SG15's, while harder potentials move VASP's by under 2%.", "Band edges and gaps weren't checked against measurements. These methods' gaps, HSE06's included, are usually under a free layer's quasiparticle gap."], "layers_from_the_bottom": [{"layer": "ZrSe₂", "structure": "octahedral (T)", "r²SCAN+rVV10": {"own_lattice_constant_A": 3.791, "strain_percent": 0.0, "size_of_its_own_step_V": 0.0}}], "symmetry": "The two hollow stackings are each other's mirror images, with the same energy and opposite dipoles. So only the first is listed, and the bridge and the eclipsed stacking have no vertical dipole.", "lattice_constant_A": {"r²SCAN+rVV10": 3.791, "rev-vdW-DF2": 3.768, "optB86b-vdW": 3.763, "LDA": 3.709}, "stackings": {"first hollow": {"sites": "AbC AcB", "spacing_A": {"r²SCAN+rVV10": 2.59, "rev-vdW-DF2": 2.531, "optB86b-vdW": 2.533, "LDA": 2.465}, "potential's_step_mV": {"r²SCAN+rVV10": 58.3, "rev-vdW-DF2": 81.8, "optB86b-vdW": 85.1, "LDA": 108.4, "HSE06-D3(BJ)": 52.2}, "upward_force_left_on_the_upper_layer_eV_per_A_per_cell": {"HSE06-D3(BJ)": -0.251}, "electrons_moved_up_1e12_per_cm2": {"r²SCAN+rVV10": [-1.44]}, "rise_of_the_mean_potential_at_the_atoms_between_the_layers_mV": {"r²SCAN+rVV10": 41.3, "rev-vdW-DF2": 59.6, "rev-vdW-DF2 with spin–orbit coupling": 58.7, "optB86b-vdW": 62.7, "LDA": 76.6, "HSE06": 35.5}, "shear_mode_of_rigid_layers_per_cm": {"r²SCAN+rVV10": 28.4, "rev-vdW-DF2": 28.6, "optB86b-vdW": 28.6, "LDA": 28.2}, "breathing_mode_of_rigid_layers_per_cm": {"r²SCAN+rVV10": 65.5, "rev-vdW-DF2": 66.6, "optB86b-vdW": 66.5, "LDA": 69.4}, "gap_eV": {"r²SCAN+rVV10": 0.838, "rev-vdW-DF2": 0.402, "LDA": 0.212, "HSE06": 1.182}, "valence_and_conduction_edges_against_the_vacuum_above_eV": {"r²SCAN+rVV10": [-5.945, -5.107], "rev-vdW-DF2": [-5.688, -5.286], "LDA": [-5.578, -5.366], "HSE06": [-6.133, -4.951]}, "their_places": {"r²SCAN+rVV10": ["Γ, with 57% and 43% on the layers from the bottom", "M, with 36% and 64% on the layers from the bottom"], "rev-vdW-DF2 with spin–orbit coupling": ["Γ, with 58% and 42% on the layers from the bottom", "M, with 32% and 68% on the layers from the bottom"], "HSE06": ["Γ, with 56% and 44% on the layers from the bottom", "M, with 40% and 60% on the layers from the bottom"]}}, "bridge": {"sites": "midway between the hollows", "energy_over_the_first_hollow_meV_per_cell": {"r²SCAN+rVV10": 60.4, "LDA": 55.51, "HSE06-D3(BJ)": 73.92}, "spacing_A": {"r²SCAN+rVV10": 2.668, "LDA": 2.538}, "upward_force_left_on_the_upper_layer_eV_per_A_per_cell": {"HSE06-D3(BJ)": -0.234}}, "eclipsed": {"sites": "AbC CbA", "energy_over_the_first_hollow_meV_per_cell": {"r²SCAN+rVV10": 354.13, "rev-vdW-DF2": 346.49, "optB86b-vdW": 345.18, "LDA": 318.79, "HSE06-D3(BJ)": 413.08}, "spacing_A": {"r²SCAN+rVV10": 3.05, "rev-vdW-DF2": 2.994, "optB86b-vdW": 2.994, "LDA": 2.911}, "upward_force_left_on_the_upper_layer_eV_per_A_per_cell": {"HSE06-D3(BJ)": -0.184}}}, "sliding_between_the_hollows": {"change_in_the_step_from_the_first_to_the_second_mV": {"r²SCAN+rVV10": -116.6, "rev-vdW-DF2": -163.6, "optB86b-vdW": -170.2, "LDA": -216.8, "HSE06-D3(BJ)": -104.3}, "half_the_change_in_polarisation_pC_per_m": {"r²SCAN+rVV10": 0.516, "rev-vdW-DF2": 0.724, "optB86b-vdW": 0.754, "LDA": 0.96, "HSE06-D3(BJ)": 0.462}, "methods_agree_on_that_change's_sign": "yes", "barrier_from_the_lower_hollow_meV_per_cell": {"r²SCAN+rVV10": 60.4, "LDA": 55.51}, "barrier_from_the_lower_hollow_meV_per_A2": {"r²SCAN+rVV10": 4.852, "LDA": 4.658}, "largest_shear_stress_out_of_the_lower_hollow_MPa": {"r²SCAN+rVV10": 1107.0, "rev-vdW-DF2": 1118.0, "optB86b-vdW": 1114.0, "LDA": 1087.0}}, "lone_wall_between_opposite_domains": {"model": "These are worked out from each method's sliding curve and the layer's stiffness, by the continuum Frenkel–Kontorova model of two flat sheets that share the strain, and not from a cell with a wall in it. A shear wall runs along the slip, and a tensile one across it. The width is the slip over its steepest gradient.", "layer's_C11_and_C12_N_per_m": {"r²SCAN+rVV10": [72.7, 13.8], "rev-vdW-DF2": [67.3, 12.7], "optB86b-vdW": [67.9, 13.0], "LDA": [70.2, 13.5]}, "shear_wall's_energy_eV_per_nm": {"r²SCAN+rVV10": 1.365, "rev-vdW-DF2": 1.31, "optB86b-vdW": 1.308, "LDA": 1.288}, "shear_wall's_width_nm": {"r²SCAN+rVV10": 2.13, "rev-vdW-DF2": 2.03, "optB86b-vdW": 2.04, "LDA": 2.09}, "tensile_wall's_energy_eV_per_nm": {"r²SCAN+rVV10": 2.144, "rev-vdW-DF2": 2.057, "optB86b-vdW": 2.058, "LDA": 2.026}, "tensile_wall's_width_nm": {"r²SCAN+rVV10": 3.35, "rev-vdW-DF2": 3.19, "optB86b-vdW": 3.21, "LDA": 3.28}}, "r²SCAN+rVV10_along_the_long_diagonal": {"shift_from_the_eclipsed_stacking_A": [0.0, 1.094, 2.189, 2.736, 3.283], "energy_meV_per_cell": [354.13, 196.7, 0.0, 33.32, 60.4], "spacing_A": [3.05, 2.838, 2.59, 2.631, 2.668], "potential's_step_mV": [0.0, 30.5, 58.3, 47.6, 0.0]}, "r²SCAN+rVV10_structure_in_the_first_hollow": {"cell_A": [[3.2835, -1.8957, 0.0], [3.2835, 1.8957, 0.0], [0.0, 0.0, 24.0]], "fractional_positions": {"Se": "0.0000 0.0000 0.3196; 0.6667 0.6667 0.4461; 0.0000 0.0000 0.5540; 0.3333 0.3333 0.6804", "Zr": "0.3333 0.3333 0.3824; 0.6667 0.6667 0.6175"}}, "run_times": ["r²SCAN+rVV10 relaxation in VASP, 7 runs (3 to 6 atoms): 65 to 483 s each on 8 vCPUs (AMD EPYC, Intel Xeon).", "r²SCAN+rVV10 relaxation in VASP, 4 runs (6 atoms): 397 to 691 s each on 16 vCPUs (AMD EPYC, Intel Xeon).", "r²SCAN+rVV10 single point and bands in VASP (6 atoms): 107 s on 16 vCPUs (AMD EPYC).", "r²SCAN+rVV10 single points in VASP (6 atoms): 534 s on 8 vCPUs (Intel Xeon).", "rev-vdW-DF2 relaxation in VASP, 9 runs (3 to 6 atoms): 32 to 565 s each on 8 vCPUs (AMD EPYC, Intel Xeon).", "rev-vdW-DF2 single point and bands in VASP (6 atoms): 93 s on 8 vCPUs (Intel Xeon).", "rev-vdW-DF2 single point and bands with spin–orbit coupling in VASP (6 atoms): 239 s on 16 vCPUs (AMD EPYC).", "rev-vdW-DF2 single points in VASP (6 atoms): 238 s on 8 vCPUs (Intel Xeon).", "optB86b-vdW relaxation in VASP, 9 runs (3 to 6 atoms): 21 to 612 s each on 8 vCPUs (AMD EPYC, Intel Xeon).", "optB86b-vdW single point and bands in VASP (6 atoms): 100 s on 8 vCPUs (AMD EPYC).", "optB86b-vdW single points in VASP (6 atoms): 229 s on 8 vCPUs (AMD EPYC).", "LDA relaxation in VASP, 9 runs (3 to 6 atoms): 14 to 324 s each on 8 vCPUs (AMD EPYC, Intel Xeon).", "LDA single point and bands in VASP (6 atoms): 58 s on 8 vCPUs (Intel Xeon).", "LDA single points in VASP (6 atoms): 131 s on 8 vCPUs (Intel Xeon).", "HSE06-D3(BJ) single point in VASP, 3 runs (6 atoms): 646 to 1,344 s each on 32 vCPUs (AMD EPYC).", "r²SCAN+rVV10 single points with spin in VASP (6 atoms): 302 s on 8 vCPUs (AMD EPYC).", "r²SCAN+rVV10 single points of the layers, together and alone, in VASP (6 atoms): 213 s on 8 vCPUs (Intel Xeon)."]}